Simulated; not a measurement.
{"formula": "BaHgGeS4", "space_group": "Ama2", "property": "electric field gradients and quadrupole couplings", "method": {"name": "r²SCAN+rVV10", "program": "dft", "known_error": "These runs use's own PAW data, which differ from the ground state's."}, "notes": ["The gradients are for atoms at rest. Vzz is the tensor's principal value of largest size. A coupling is the size of eQVzz/h, for the isotope's tabulated quadrupole moment Q (Stone, IAEA, INDC(NDS)-0833, 2021). A site's number counts its element's sites in the structure's order.", "Spin–orbit coupling is left out, which can move the gradients at and beside Hg. In our tests it moved some heavy elements' by next to nothing, and Bi's in Bi₂Se₃ by over half.", "We haven't compared a gradient at Hg with measurement, so the known error doesn't cover it.", "The remaining notes are on the crystal's structure and ground state.", "The gap in r²SCAN+rVV10 is typically 20 to 30% too narrow, by our tests."], "caution": "Some of these results are doubtful; see the notes after them.", "structure": {"cell": {"a": 10.786, "b": 10.577, "c": 6.499}, "sites": [["Ba", "4a", 0, 0, 0], ["Hg", "4b", 0.25, 0.176, 0.4423], ["Ge", "4b", 0.25, 0.2873, 0.98], ["S", "4b", 0.25, 0.106, 0.7978], ["S", "4b", 0.25, 0.4405, 0.7555], ["S", "8c", 0.0869, 0.2744, 0.1897]], "relaxed_in": "r²SCAN+rVV10", "starting_structure": "a guess, made by putting other elements into a structure that a learned potential had relaxed, and scaling its cell"}, "values": {"sites": {"Ba": {"Vzz_1e21_V_per_m2": 5.55, "asymmetry": 0.91, "isotope": "137Ba", "quadrupole_coupling_size_MHz": 31.6, "highest_NQR_line_MHz": 17.9}, "Hg": {"Vzz_1e21_V_per_m2": -28.9, "asymmetry": 0.49, "Vzz_axis": "towards a neighbouring S", "isotope": "201Hg", "quadrupole_coupling_size_MHz": 271, "highest_NQR_line_MHz": 141}, "Ge": {"Vzz_1e21_V_per_m2": -3.69, "asymmetry": 0.53, "isotope": "73Ge", "quadrupole_coupling_size_MHz": 17.5, "highest_NQR_line_MHz": 2.85}, "S1": {"Vzz_1e21_V_per_m2": -13.9, "asymmetry": 0.74, "isotope": "33S", "quadrupole_coupling_size_MHz": 23.3, "highest_NQR_line_MHz": 12.7}, "S2": {"Vzz_1e21_V_per_m2": 14.3, "asymmetry": 0.39, "isotope": "33S", "quadrupole_coupling_size_MHz": 24.0, "highest_NQR_line_MHz": 12.3}, "S3": {"Vzz_1e21_V_per_m2": 12.1, "asymmetry": 0.95, "isotope": "33S", "quadrupole_coupling_size_MHz": 20.2, "highest_NQR_line_MHz": 11.5}}}, "ground_state": {"method": "r²SCAN+rVV10", "program": "dft", "energy_above_hull_meV_per_atom": 0, "magnetic_order": "none"}, "notes_on_the_results": {"notes": ["Where the asymmetry is near 1, Vzz's sign and axis say little."]}, "run_times": {"this_property": ["r²SCAN+rVV10 single point with electric field gradients (14 atoms, 108 k-points): 66 s on 4 vCPUs (Intel Xeon)."]}}